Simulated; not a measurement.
{"material": "amorphous SiO₂/largely crystalline HfO₂ with an oxide layer of 75% Th and 25% Mo", "family": "dipole layers between amorphous silica and largely crystalline hafnia", "design": {"dopant": "Mo", "codopant": "Th", "share": 75}, "added_cations_1e14_per_cm2": {"Mo": 1.81, "Th": 5.44}, "method": "Learned potentials made this structure. NEP89 quenched the two films, and PET-MAD relaxed them, and then, with every mass set to 25 u, melted the middle of the stack at 5000 K, held it at 3200 K for 4.5 ps, cooled it to 1400 K in 9 ps and then to 100 K, and relaxed it. r²SCAN at 500 eV (PAW, Γ point, dipole correction) then relaxed it for up to 12 steps, towards 0.12 eV/Å. Atoms tagged 0 stayed where the potentials put them, and those tagged 2 moved as one body. The undoped stacks' and crystalline oxides' values were calculated beforehand in the DFT code, with the same PAW files. A threshold shift is the vacuum step of a blank, which is the same stack with a layer of HfO₂, less this stack's.", "check_against_measurements": "This method missed its check: for six elements, differences between mean shifts were 0.32 V off, where 0.25 was allowed and predicting no change gives 0.44. That supports a large change's direction, and not its size. The other quantities are unchecked. No measured shift was compared for Mo. No measured shift was compared for Th.", "limits": "There is no silicon channel, gate metal or fixed charge, and the layer was put at the interface by hand. The potentials have no explicit long-range electrostatics. PET-MAD's energies favour large dipoles more than r²SCAN's do, so it probably exaggerates differences between layers. The slab's free faces can set its gap. The melt's height is fixed by an assumed volume for each oxide, which the added thickness mostly repeats.", "note": "This is one small glass. Its step scatters from glass to glass by 0.6 to 1.2 V, depending on the layer, so only the mean of many is a prediction. A state's shares are as the DFT code divides it among the atoms, and another division would give other shares.", "zero_of_the_shifts": "The blank only adds HfO₂ to HfO₂, which should shift nothing, yet its vacuum step lies 0.26 ± 0.05 V from that of the stack with no layer, for an unknown cause. So the zero of these shifts is unsure by about that much, and those from the blank were mostly more negative than the measured ones.", "threshold_shift_of_all_cells_V": {"mean": -0.302, "standard_error": 0.068, "cells": 125, "mean_from_the_stack_with_no_layer": -0.033}, "r2SCAN": {"vacuum_step_hafnia_less_silica_eV": 0.196, "slab_gap_eV": 2.043, "highest_filled_state_shares": {"O": 0.96, "Si": 0.0, "Hf": 0.04, "Mo": 0.0, "Th": 0.0}, "lowest_empty_state_shares": {"O": 0.38, "Si": 0.0, "Hf": 0.0, "Mo": 0.56, "Th": 0.04}, "threshold_shift_V": -1.486, "largest_force_left_eV_per_angstrom": 0.679, "dopants": {"Mo": {"effective_coordination_number": 3.86, "oxygen_bond_angstrom": 1.799, "share_of_its_oxygens_on_Si": 0.11, "share_of_its_oxygens_on_Hf": 0.11}, "Th": {"effective_coordination_number": 5.92, "oxygen_bond_angstrom": 2.338, "share_of_its_oxygens_on_Si": 0.37, "share_of_its_oxygens_on_Hf": 0.53}}, "Si_O_Si_bridges": 43, "oxygens_on_one_Si": 10, "O_O_bonds": 0}, "structure_from_the_learned_potentials": {"cell_angstrom": [10.5, 10.5, 30.0], "elements": "O Si O Si O O O Si Si Si Si O O O O O O O Si O O O O O O O O Si Si O O O Si Si Si Si O O O O O Si O Si Si O O Si O O O Si Si Si O O Si O O O O O O O O O O Si Si O O Si O O O Hf Hf O O O O Hf Hf O O Hf O O O Hf Hf O Hf O O O O O O Hf Hf Hf O Hf Hf O O O O O O O O O Hf Hf Hf O O O O Hf Hf O O O Hf O O Hf O Hf Hf O Hf O O O O Hf O O O O O O Mo O O Th O O O O O Th O Mo Th O Th O O O Th O O Th O O", "tags": "00011100100010000111001100100010110000110000111000011111110011111011111012211122112222122111112111222211121111111112222122222211112121212212222211111111111111111111111111", "positions_angstrom": [[5.39, 8.342, 5.87], [2.246, 3.444, 5.954], [2.34, 6.485, 7.938], [2.686, 9.282, 11.208], [9.606, 7.09, 12.233], [6.223, 9.225, 13.032], [1.194, 2.421, 5.236], [0.856, 8.887, 6.452], [8.962, 4.092, 9.467], [4.861, 2.137, 6.568], [2.404, 6.354, 6.309], [0.125, 1.775, 7.562], [9.538, 9.394, 10.563], [1.341, 10.381, 6.015], [5.27, 7.155, 8.186], [6.27, 3.005, 6.58], [5.158, 4.375, 8.429], [3.605, 3.003, 10.393], [2.656, 1.759, 10.872], [5.328, 6.779, 12.882], [3.773, 2.955, 5.662], [7.704, 4.504, 8.464], [9.711, 9.522, 13.46], [3.319, 5.136, 13.187], [3.962, 6.274, 5.94], [1.108, 8.76, 8.05], [2.586, 8.152, 10.039], [6.443, 4.4, 7.433], [5.823, 9.786, 6.484], [7.312, 9.922, 5.895], [7.423, 0.335, 10.346], [1.628, 7.661, 5.714], [4.801, 5.515, 13.776], [7.314, 1.873, 10.8], [0.986, 2.712, 8.542], [5.941, 8.342, 9.041], [6.418, 5.698, 6.441], [5.719, 9.681, 8.113], [3.251, 0.248, 10.725], [6.694, 0.705, 17.193], [4.353, 1.982, 8.12], [0.433, 1.247, 6.058], [5.031, 0.62, 6.01], [8.786, 10.09, 6.448], [10.19, 9.956, 11.958], [5.388, 8.3, 10.571], [3.673, 8.769, 12.408], [1.553, 7.498, 8.952], [9.752, 8.802, 6.185], [9.444, 0.815, 5.596], [1.853, 4.984, 5.619], [1.765, 5.531, 13.36], [10.266, 6.188, 11.122], [5.235, 8.264, 12.209], [9.948, 1.043, 11.929], [2.034, 2.034, 12.366], [7.048, 3.207, 13.699], [6.088, 2.563, 10.059], [0.121, 3.906, 9.189], [8.699, 10.322, 8.063], [7.556, 8.333, 9.253], [9.074, 5.149, 10.69], [7.259, 2.167, 12.399], [0.345, 6.81, 9.751], [1.434, 1.833, 9.805], [2.088, 3.343, 7.553], [0.969, 5.293, 11.866], [8.343, 9.738, 9.543], [4.771, 3.024, 9.28], [8.629, 2.691, 10.23], [10.444, 1.92, 14.599], [5.295, 6.881, 6.584], [2.559, 7.007, 16.998], [7.785, 0.566, 24.76], [7.457, 9.316, 22.946], [6.876, 2.716, 17.12], [10.404, 5.925, 20.695], [0.933, 7.598, 21.156], [10.226, 0.57, 24.709], [4.928, 9.322, 22.75], [1.028, 0.241, 20.718], [5.28, 2.349, 20.573], [1.095, 4.066, 23.235], [2.534, 4.064, 24.761], [4.976, 7.57, 24.708], [8.931, 5.816, 24.335], [6.146, 4.145, 21.026], [7.785, 4.066, 24.764], [2.208, 2.316, 22.947], [2.073, 3.82, 19.426], [0.685, 7.18, 17.552], [8.891, 0.017, 15.754], [3.981, 5.341, 17.259], [4.925, 6.91, 18.286], [2.535, 0.565, 24.761], [0.713, 5.671, 18.881], [8.718, 3.35, 16.969], [4.827, 0.593, 19.273], [7.457, 2.317, 22.948], [3.68, 5.815, 24.336], [3.68, 9.314, 24.335], [6.345, 4.067, 23.236], [0.552, 8.82, 15.911], [7.342, 5.799, 20.267], [2.906, 0.022, 19.464], [2.207, 9.316, 22.947], [8.864, 4.485, 20.565], [3.343, 8.742, 20.116], [4.629, 5.852, 15.372], [2.354, 4.117, 17.379], [0.907, 4.401, 14.192], [0.952, 4.095, 21.112], [3.252, 2.331, 20.057], [4.536, 1.751, 12.863], [6.834, 0.143, 19.187], [1.094, 0.566, 23.236], [8.931, 2.316, 24.337], [10.226, 4.071, 24.705], [10.18, 2.323, 22.751], [3.45, 5.304, 19.562], [7.786, 7.566, 24.76], [1.095, 7.566, 23.233], [8.93, 9.316, 24.336], [2.535, 7.564, 24.759], [10.179, 9.325, 22.749], [10.179, 5.824, 22.75], [10.143, 9.181, 20.531], [4.348, 0.278, 15.008], [1.874, 0.085, 14.477], [4.263, 7.051, 20.181], [2.207, 5.814, 22.946], [6.713, 7.5, 17.292], [6.345, 7.566, 23.235], [0.382, 2.833, 18.8], [6.344, 0.565, 23.234], [0.092, 8.635, 18.728], [7.458, 5.815, 22.949], [10.226, 7.571, 24.706], [5.328, 3.906, 17.444], [3.68, 2.315, 24.337], [4.93, 2.321, 22.752], [4.975, 4.07, 24.708], [4.976, 0.567, 24.707], [4.929, 5.824, 22.751], [2.72, 9.991, 17.61], [10.206, 6.027, 16.258], [0.108, 0.237, 15.476], [8.853, 7.201, 20.567], [5.334, 8.657, 16.175], [6.639, 10.157, 15.027], [7.829, 7.972, 15.649], [8.775, 0.171, 20.07], [6.77, 2.268, 15.01], [6.346, 0.761, 21.169], [7.398, 5.919, 18.338], [3.109, 8.912, 15.763], [6.066, 7.245, 20.962], [3.28, 1.458, 13.99], [9.484, 2.342, 20.401], [5.854, 4.298, 13.539], [9.689, 7.428, 14.417], [7.16, 8.805, 18.59], [1.504, 6.984, 13.974], [7.087, 2.3, 19.211], [10.231, 3.037, 12.594], [1.238, 9.512, 11.838], [0.634, 1.051, 16.893], [0.26, 3.626, 16.392], [8.507, 3.93, 13.76], [3.063, 2.805, 15.002]]}, "structure_after_r2SCAN": {"cell_angstrom": [10.5, 10.5, 30.0], "elements": "O Si O Si O O O Si Si Si Si O O O O O O O Si O O O O O O O O Si Si O O O Si Si Si Si O O O O O Si O Si Si O O Si O O O Si Si Si O O Si O O O O O O O O O O Si Si O O Si O O O Hf Hf O O O O Hf Hf O O Hf O O O Hf Hf O Hf O O O O O O Hf Hf Hf O Hf Hf O O O O O O O O O Hf Hf Hf O O O O Hf Hf O O O Hf O O Hf O Hf Hf O Hf O O O O Hf O O O O O O Mo O O Th O O O O O Th O Mo Th O Th O O O Th O O Th O O", "tags": "00011100100010000111001100100010110000110000111000011111110011111011111012211122112222122111112111222211121111111112222122222211112121212212222211111111111111111111111111", "positions_angstrom": [[5.39, 8.342, 5.87], [2.246, 3.444, 5.954], [2.34, 6.485, 7.938], [2.602, 9.314, 11.241], [9.602, 7.13, 11.985], [6.203, 9.359, 12.741], [1.194, 2.421, 5.236], [0.856, 8.887, 6.452], [8.969, 4.025, 9.429], [4.861, 2.137, 6.568], [2.404, 6.354, 6.309], [0.125, 1.775, 7.562], [9.666, 9.48, 10.4], [1.341, 10.381, 6.015], [5.27, 7.155, 8.186], [6.27, 3.005, 6.58], [5.158, 4.375, 8.429], [3.597, 3.046, 10.373], [2.648, 1.817, 10.89], [5.359, 6.866, 12.902], [3.773, 2.955, 5.662], [7.704, 4.504, 8.464], [9.334, 9.658, 13.166], [3.335, 5.311, 13.313], [3.962, 6.274, 5.94], [1.108, 8.76, 8.05], [2.484, 8.153, 10.109], [6.443, 4.4, 7.433], [5.823, 9.786, 6.484], [7.312, 9.922, 5.895], [7.422, 0.286, 10.371], [1.628, 7.661, 5.714], [4.898, 5.534, 13.748], [7.359, 1.857, 10.703], [0.986, 2.712, 8.542], [5.941, 8.342, 9.041], [6.418, 5.698, 6.441], [5.719, 9.681, 8.113], [3.184, 0.267, 10.774], [6.334, 0.615, 16.818], [4.353, 1.982, 8.12], [0.433, 1.247, 6.058], [5.031, 0.62, 6.01], [8.786, 10.09, 6.448], [10.152, 10.068, 11.842], [5.277, 8.248, 10.508], [3.626, 8.761, 12.41], [1.553, 7.498, 8.952], [9.752, 8.802, 6.185], [9.444, 0.815, 5.596], [1.853, 4.984, 5.619], [1.75, 5.636, 13.304], [10.289, 6.114, 11.013], [5.207, 8.293, 12.134], [10.072, 1.168, 11.802], [2.041, 2.19, 12.363], [7.047, 3.276, 13.564], [6.069, 2.523, 10.056], [0.121, 3.906, 9.189], [8.699, 10.322, 8.063], [7.55, 8.328, 9.289], [9.094, 5.0, 10.731], [7.469, 2.304, 12.269], [0.313, 6.712, 9.61], [1.467, 1.837, 9.782], [2.088, 3.343, 7.553], [1.036, 5.316, 11.784], [8.352, 9.736, 9.526], [4.771, 3.025, 9.278], [8.635, 2.551, 9.968], [10.375, 2.153, 14.79], [5.295, 6.881, 6.584], [2.533, 6.67, 16.39], [7.214, 0.57, 24.12], [6.886, 9.32, 22.307], [6.392, 2.624, 16.83], [9.794, 5.886, 20.03], [0.328, 7.531, 20.541], [9.655, 0.575, 24.069], [4.357, 9.327, 22.11], [0.529, 0.144, 20.212], [4.753, 2.343, 19.838], [0.524, 4.07, 22.596], [1.963, 4.069, 24.122], [4.404, 7.575, 24.069], [8.36, 5.82, 23.696], [5.538, 4.2, 20.361], [7.214, 4.07, 24.124], [1.637, 2.32, 22.308], [1.574, 3.511, 19.027], [0.774, 7.416, 17.185], [8.841, 0.083, 15.646], [3.592, 5.031, 17.102], [4.858, 6.29, 18.265], [1.964, 0.569, 24.122], [0.253, 5.712, 18.235], [8.209, 3.23, 16.893], [4.237, 0.295, 18.644], [6.886, 2.322, 22.308], [3.108, 5.82, 23.697], [3.109, 9.319, 23.695], [5.774, 4.072, 22.597], [0.436, 8.902, 15.479], [6.736, 5.871, 19.388], [2.408, -0.435, 18.96], [1.636, 9.32, 22.307], [8.214, 4.515, 19.868], [2.88, 8.294, 19.712], [5.037, 5.641, 15.4], [1.894, 3.884, 17.028], [0.887, 4.557, 14.159], [0.353, 4.096, 20.522], [2.732, 2.042, 19.558], [4.545, 1.795, 12.696], [6.241, -0.164, 18.718], [0.523, 0.57, 22.596], [8.36, 2.321, 23.697], [9.655, 4.076, 24.066], [9.609, 2.327, 22.112], [2.86, 5.081, 19.146], [7.215, 7.57, 24.121], [0.524, 7.57, 22.594], [8.359, 9.32, 23.696], [1.964, 7.569, 24.12], [9.608, 9.33, 22.11], [9.608, 5.829, 22.11], [9.603, 9.168, 19.968], [4.238, 0.301, 14.842], [1.772, 0.395, 14.433], [3.809, 6.643, 20.096], [1.636, 5.819, 22.307], [6.194, 7.159, 16.567], [5.774, 7.57, 22.596], [-0.182, 2.822, 18.323], [5.773, 0.57, 22.595], [-0.147, 8.785, 18.226], [6.887, 5.82, 22.31], [9.655, 7.575, 24.066], [4.731, 3.423, 17.679], [3.109, 2.319, 23.698], [4.359, 2.326, 22.113], [4.404, 4.074, 24.068], [4.405, 0.572, 24.068], [4.358, 5.829, 22.112], [2.321, 9.139, 17.212], [10.033, 6.438, 15.932], [0.078, 0.382, 15.52], [8.29, 7.19, 19.782], [4.984, 8.464, 15.468], [6.559, 10.094, 14.818], [7.513, 7.95, 15.2], [8.19, 0.052, 19.491], [6.56, 2.279, 14.742], [5.711, 0.71, 20.565], [7.26, 5.73, 17.455], [2.866, 8.76, 15.043], [5.647, 7.286, 20.482], [3.367, 1.638, 13.944], [8.751, 2.325, 19.792], [5.875, 4.348, 13.203], [9.495, 7.644, 14.142], [6.459, 8.561, 17.925], [1.462, 7.152, 13.715], [6.635, 2.102, 18.818], [10.246, 3.095, 12.692], [1.191, 9.535, 11.972], [0.635, 0.681, 17.086], [-0.38, 4.15, 16.347], [8.475, 4.019, 13.886], [3.531, 3.018, 14.941]]}, "run_times": ["melt and quench of 2 cells with the learned potential PET-MAD, 64 runs (170 atoms): 2,316 to 6,025 s each on 4 vCPUs (AMD EPYC, Intel Xeon).", "r²SCAN relaxation, 127 runs (170 atoms): 137 to 1,621 s each on 16 vCPUs (AMD EPYC, Intel Xeon).", "HSE06 single point, 4 runs (170 atoms): 528 to 2,302 s each on 16 vCPUs (AMD EPYC, Intel Xeon)."]}